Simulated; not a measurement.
{"formula": "Y2Pt4InGa3", "space_group": "P-4m2", "property": "plasma frequency and Fermi velocity", "method": {"name": "r²SCAN", "program": "The DFT code and BoltzTraP2 26.3.1", "known_error": "In our tests on 28 metals, its plasma frequencies missed the measured ones by 13% in the median and were mostly too high, most of all in the magnets Fe and FeSn, at 1.7 and 2.6 times the measured."}, "notes": ["BoltzTraP2 interpolated the bands from 275 irreducible k-points. The sums over the Fermi surface are at 300 K, without spin–orbit coupling. The plasma frequency is Drude's, unscreened. All electrons are taken to have one mean free path λ, which isn't calculated. Correlations that make electrons heavier are left out."], "structure": {"cell": {"a": 4.1, "c": 11.276}, "sites": [["Y", "2g", 0, 0.5, 0.2449], ["Pt", "1a", 0, 0, 0], ["Pt", "1b", 0.5, 0.5, 0], ["Pt", "2g", 0, 0.5, 0.6552], ["In", "1c", 0.5, 0.5, 0.5], ["Ga", "1d", 0, 0, 0.5], ["Ga", "2g", 0, 0.5, 0.8708]], "relaxed_in": "r²SCAN", "starting_structure": "a calculated one from the Alexandria database"}, "values": {"plasma_frequency_eV": 4.52, "rms_fermi_velocity_1e5_m_per_s": 5.64, "resistivity_times_mean_free_path_1e-16_ohm_m2": 14.5, "lowest_plasma_frequency_eV": 3.71, "highest_plasma_frequency_eV": 4.88, "resistivity_times_mean_free_path_along_best_axis_1e-16_ohm_m2": 12.4, "resistivity_times_mean_free_path_along_worst_axis_1e-16_ohm_m2": 22.3}, "ground_state": {"method": "r²SCAN", "program": "dft", "energy_above_hull_meV_per_atom": 54, "magnetic_order": "none"}, "notes_on_the_results": {"notes": ["The plasma frequency is 4.88 eV in the ab plane and 3.71 along c, with a root mean square of 4.52. On their own k-mesh, these sums have 0.47 states per eV and atom at the Fermi level.", "The resistivity times λ is 12.4 × 10⁻¹⁶ Ω m² in the ab plane and 22.3 along c, with a harmonic mean of 14.5."]}, "run_times": {"this_property": ["r²SCAN single point with band energies (10 atoms, 256 k-points, bands at 50 k-points): 30 s on 4 vCPUs (AMD EPYC).", "r²SCAN single point with band energies, 4 runs (10 atoms, 256 k-points): from 16 s (bands at 115 k-points) to 37 s (bands at 320 k-points) on 16 vCPUs (AMD EPYC), summing to 1.7 min.", "BoltzTraP2, band interpolation and Boltzmann transport, 3 runs (10 atoms, 10 bands): from 5 s (50 irreducible k-points) to 9 s (275 irreducible k-points) on 4 vCPUs (AMD EPYC), summing to 19 s.", "Together these used 30 vCPU-minutes."]}}